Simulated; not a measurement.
{"material": "AlN with Mg on 16.7% of the cation sites and Zr on 16.7% of the cation sites, as a (0001) film at +1% biaxial strain", "series": ["AlN with 8 Mg on cation sites and 8 X on cation sites, in a cell of 48 formula units, as a film at +1% strain: the element X changes", "AlN with n Mg on cation sites and n Zr on cation sites, in a cell of 48 formula units, as a film at +1% strain: the number n changes", "AlN with 8 Mg on cation sites and 8 Zr on cation sites, in a cell of 48 formula units, as a film: the strain changes", "AlN with 8 X on cation sites and 8 Zr on cation sites, in a cell of 48 formula units, as a film at +1% strain: the element X changes"], "method": "Plane-wave PAW DFT in our DFT code, with static nuclei, in a neutral periodic cell of 48 formula units, Al32Mg8Zr8N48. Structures were searched with the learned potential PET-MAD, which also proposed the steps, and relaxed on r²SCAN+rVV10's forces at the k-point (¼, ¼, ¼). Values in r²SCAN, PBEsol and LDA are each relaxed again in that functional, on its own lattice, and HSE06's are single points on the r²SCAN+rVV10 structures. Energies, gaps and charges are taken on four k-points that include Γ, after a search for lower electronic states, which also tries spin in the main method, and in the others if the gap is narrow. A gap is between the last filled and the first empty level there, a defect's included. The smooth cutoff is centred at 570 eV, or 510 eV in HSE06. The film is a bulk cell with no surfaces, whose plane is held at this strain from the same composition's stress-free wurtzite phase (positive is tensile). Its height is free. The cations are in one fixed quasi-random arrangement. VASP 6.6.1 repeated the r²SCAN+rVV10 points at (¼, ¼, ¼) and 600 eV. Coordinations are Hoppe's effective ones, with their weighted bond lengths. The layered structure is the wurtzite's own cell, relaxed with each column's mean buckling held at zero, so it needn't be a minimum. Two cells' levels are lined up by the mean electrostatic potential at their N atoms. There is no vibrational, surface or interface energy.", "known_errors": ["The checks against measurements give mean differences, for r²SCAN+rVV10 unless another method is named. Our marks were set beforehand. A value's is in brackets, and changes between compositions or stresses have to be within 50% of their size, with 80% going the right way.", "The lattice constant a, against AlScN and GaScN films: 0.8% off on 13 values (mark 1%); the changes are 31% off; 9 of 9 go the right way. This met our marks.", "The ratio c/a, against AlScN, AlBN, GaScN and ZnMgO films: 0.9% off on 20 values (mark 1.5%); the changes are 33% off; 12 of 12 go the right way. This met our marks.", "The HSE06 gap, against AlScN, AlBN, AlYN and ZnMgO films: 12% off on 13 values (mark 10%); the changes are 39% off; 7 of 8 go the right way. This missed our marks.", "The dopant's share past which rock salt is lower than wurtzite, against where it first appears in films: 33% off on 4 values (mark 25%). This missed our marks. It's 49% against 35 to 40% in AlScN, 37% against 58% in ZnMgO, and 19% against 30% in AlCrN.", "Other dopants weren't checked, nor the effects of vacancies or strain.", "VASP's r²SCAN+rVV10 differs by 1% on 7 energies (of 339 meV per formula unit on average).", "In undoped crystals, on 33 energies (of 350 meV per formula unit on average), the differences from the RPA are 3% for r²SCAN+rVV10, 5% for r²SCAN, 9% for PBEsol, 6% for LDA and 4% for HSE06.", "A doped cell's stress-free phases are searched twice, the second time harder. So a lower form may remain.", "Another quasi-random arrangement of the dopants changed 36 energies between phases by 5% on average, and 27 meV per formula unit at most."], "energy_over_the_wurtzite_phase_meV_per_formula_unit": {"layered hexagonal (held flat)": {"r²SCAN+rVV10": 194.0, "r²SCAN": 202.5, "PBEsol": 159.7, "LDA": 157.1, "HSE06": 189.7, "r²SCAN+rVV10 in VASP": 191.1, "methods_agree_on_the_sign": "yes"}}, "lowest_of_these": {"r²SCAN+rVV10": "wurtzite", "r²SCAN": "wurtzite", "PBEsol": "wurtzite", "LDA": "wurtzite", "HSE06": "wurtzite", "r²SCAN+rVV10 in VASP": "wurtzite"}, "changes": {"from": "AlN with Mg on 16.7% of the cation sites and Zr on 16.7% of the cation sites, as a (0001) film at 0% biaxial strain", "the layered hexagonal (held flat) phase's energy over the wurtzite phase's, in meV per formula unit": {"r²SCAN+rVV10": -60.6, "r²SCAN": -59.8, "PBEsol": -58.6, "LDA": -60.6, "HSE06": -59.4, "methods_agree_on_the_sign": "yes"}, "the wurtzite phase's gap, in eV": {"r²SCAN+rVV10": -0.1, "r²SCAN": -0.09, "PBEsol": -0.1, "LDA": -0.11, "HSE06": -0.1, "methods_agree_on_the_sign": "yes"}, "the wurtzite phase's last filled and first empty levels, in eV": {"HSE06": [0.06, -0.03]}}, "phases": {"wurtzite": {"search": "PET-MAD relaxed 17 starts, of which 17 kept this phase, and r²SCAN+rVV10 refined 1.", "r²SCAN+rVV10": {"a_A": 3.275, "c_A": 4.984, "c_over_a": 1.522, "mean_u": 0.3956, "least_and_most_buckling_of_a_column_A": [0.3, 0.64], "volume_per_cation_site_A3": 23.15, "by_element": {"Al": {"coordination": 3.9, "bond_A": 1.91, "bader_charge_e": 2.49}, "Mg": {"coordination": 3.9, "bond_A": 2.073, "bader_charge_e": 1.7}, "Zr": {"coordination": 4.0, "bond_A": 2.071, "bader_charge_e": 2.29}, "N": {"coordination": 3.8, "bond_A": 1.951, "bader_charge_e": -2.33}}, "mean_stress_in_the_plane_GPa": 3.0}, "r²SCAN": {"a_A": 3.279, "c_A": 4.998}, "PBEsol": {"a_A": 3.283, "c_A": 4.973}, "LDA": {"a_A": 3.259, "c_A": 4.923}, "gap_eV": {"r²SCAN+rVV10": 2.27, "r²SCAN": 2.29, "PBEsol": 1.9, "LDA": 1.85, "HSE06": 3.06}}, "layered hexagonal (held flat)": {"r²SCAN+rVV10": {"a_A": 3.275, "c_A": 4.491, "c_over_a": 1.371, "mean_u": 0.5, "least_and_most_buckling_of_a_column_A": [0.0, 0.0], "volume_per_cation_site_A3": 20.86, "by_element": {"Al": {"coordination": 3.7, "bond_A": 1.875, "bader_charge_e": 2.52}, "Mg": {"coordination": 4.2, "bond_A": 2.026, "bader_charge_e": 1.7}, "Zr": {"coordination": 4.4, "bond_A": 2.057, "bader_charge_e": 2.28}, "N": {"coordination": 3.7, "bond_A": 1.92, "bader_charge_e": -2.34}}, "mean_stress_in_the_plane_GPa": -19.0}, "r²SCAN": {"a_A": 3.279, "c_A": 4.506}, "PBEsol": {"a_A": 3.283, "c_A": 4.474}, "LDA": {"a_A": 3.259, "c_A": 4.428}, "gap_eV": {"r²SCAN+rVV10": 0.98, "r²SCAN": 1.01, "PBEsol": 0.65, "LDA": 0.58, "HSE06": 1.66}, "last_filled_and_first_empty_levels'_shifts_from_the_wurtzite_phase_eV": {"HSE06": [0.76, -0.63]}}}, "r²SCAN+rVV10_structure_of_the_wurtzite_phase": {"cell_A": [[9.826, 0.0, 0.0], [0.0, 11.347, 0.0], [0.0, 0.0, 9.968]], "fractional_positions": {"Al": "0.9935 0.0096 0.9998; 0.1664 0.2407 0.0032; 0.0024 0.1604 0.2517; 0.9927 0.0066 0.5038; 0.1588 0.2495 0.5040; 0.9983 0.1697 0.7512; 0.1677 0.4082 0.7491; 0.9956 0.6737 0.2587; 0.1618 0.9309 0.2528; 0.9942 0.4961 0.5162; 0.9877 0.6688 0.7471; 0.1649 0.9331 0.7519; 0.3302 0.1670 0.2583; 0.5051 0.4026 0.2547; 0.5074 0.2448 0.5104; 0.3380 0.4931 0.0067; 0.5054 0.7537 0.9915; 0.5052 0.9276 0.2585; 0.5132 0.7567 0.5102; 0.4995 0.9143 0.7500; 0.8322 0.2388 0.9960; 0.6668 0.1569 0.2566; 0.6703 0.9969 0.5033; 0.8324 0.2433 0.5072; 0.6712 0.1601 0.7462; 0.8255 0.4100 0.7490; 0.6581 0.4993 0.9923; 0.8353 0.9249 0.2557; 0.6731 0.5007 0.5123; 0.8296 0.7556 0.5068; 0.6707 0.6685 0.7557; 0.8360 0.9230 0.7532", "Mg": "0.1639 0.4064 0.2467; 0.3391 0.0008 0.0015; 0.3392 0.0050 0.4919; 0.3305 0.1604 0.7377; 0.5039 0.4160 0.7434; 0.3426 0.6648 0.7566; 0.6693 0.9936 0.9967; 0.8273 0.7625 0.9940", "Zr": "0.9978 0.4953 0.9814; 0.1573 0.7633 0.9805; 0.1653 0.7601 0.5098; 0.5009 0.2472 0.9855; 0.3348 0.6710 0.2280; 0.3325 0.4906 0.4920; 0.8348 0.4081 0.2495; 0.6719 0.6704 0.2408", "N": "0.9974 0.0027 0.1939; 0.1626 0.2344 0.1926; 0.9947 0.1677 0.4428; 0.1457 0.4144 0.4527; 0.9988 0.0074 0.6921; 0.1499 0.2539 0.6913; 0.9991 0.1732 0.9433; 0.1804 0.4088 0.9472; 0.9957 0.5156 0.1909; 0.1515 0.7615 0.2021; 0.9899 0.6605 0.4534; 0.1472 0.9246 0.4410; 0.9959 0.4981 0.7125; 0.1527 0.7576 0.7189; 0.9901 0.6661 0.9345; 0.1542 0.9349 0.9421; 0.3344 0.0010 0.2194; 0.5043 0.2428 0.2025; 0.3326 0.1907 0.4479; 0.5223 0.4100 0.4467; 0.3329 0.9817 0.6949; 0.5154 0.2420 0.6973; 0.3239 0.1713 0.9466; 0.4971 0.4266 0.9506; 0.3471 0.4895 0.2057; 0.5054 0.7678 0.1874; 0.3467 0.6754 0.4438; 0.5185 0.9094 0.4445; 0.3192 0.4946 0.6914; 0.5160 0.7498 0.6955; 0.3377 0.6609 0.9798; 0.4999 0.9044 0.9366; 0.6699 0.9994 0.2072; 0.8334 0.2345 0.1907; 0.6709 0.1638 0.4475; 0.8337 0.4141 0.4576; 0.6704 0.9976 0.6934; 0.8338 0.2488 0.6954; 0.6790 0.1653 0.9349; 0.8160 0.4056 0.9479; 0.6586 0.4897 0.1886; 0.8443 0.7610 0.2065; 0.6712 0.6639 0.4498; 0.8364 0.9172 0.4488; 0.6817 0.5084 0.6979; 0.8319 0.7540 0.6968; 0.6592 0.6599 0.9521; 0.8487 0.9267 0.9368"}}, "run_times": ["one phase's search with PET-MAD, and its r²SCAN+rVV10 relaxations in our DFT code (96 atoms): 170 s on 4 vCPUs (AMD EPYC).", "one phase's search with PET-MAD, and its r²SCAN+rVV10 relaxations in our DFT code (96 atoms): 181 s on 8 vCPUs (AMD EPYC).", "one phase's r²SCAN+rVV10 relaxations in our DFT code as a clamped film, with starts and steps from PET-MAD (96 atoms): 116 s on 8 vCPUs (AMD EPYC).", "one route's r²SCAN+rVV10 relaxations and elastic bands in our DFT code, with starts and steps from PET-MAD (96 atoms): 645 s on 8 vCPUs (AMD EPYC 9755).", "r²SCAN+rVV10 single points in our DFT code, with a search for lower electronic states and Bader charges (96 atoms): 657 s on 8 vCPUs (AMD EPYC 9755).", "the phases, bands and saddle relaxed again in r²SCAN, in our DFT code, with steps from PET-MAD (96 atoms): 550 s on 8 vCPUs (AMD EPYC 9755).", "r²SCAN single points in our DFT code, with a search for lower electronic states (96 atoms): 236 s on 8 vCPUs (AMD EPYC 9755).", "the phases, bands and saddle relaxed again in PBEsol, in our DFT code, with steps from PET-MAD (96 atoms): 434 s on 8 vCPUs (AMD EPYC 9755).", "PBEsol single points in our DFT code, with a search for lower electronic states (96 atoms): 204 s on 8 vCPUs (AMD EPYC 9755).", "the phases, bands and saddle relaxed again in LDA, in our DFT code, with steps from PET-MAD (96 atoms): 321 s on 8 vCPUs (AMD EPYC 9755).", "LDA single points in our DFT code, with a search for lower electronic states (96 atoms): 179 s on 8 vCPUs (AMD EPYC 9755).", "HSE06 single points in our DFT code, with a search for lower electronic states (96 atoms): 52 s on one H100."]}